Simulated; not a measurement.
{"formula": "Sc2CoAgSn2", "space_group": "P3m1", "property": "magnetocrystalline anisotropy and orbital moments", "method": {"name": "r²SCAN with spin–orbit coupling, in the projected form, by second variation, summed by tetrahedra", "program": "dft", "known_error": "On 20 ferromagnetic metals in our tests, given their measured structures and orders, it had the measured easy direction for 16 and the anisotropy constant within a factor of two for 10, but another order can reverse its sign. r²SCAN has no unique form for spins that can tilt. On 60 random magnets with small cells, in the DFT code but with smearing, older PAW data and coarser k-meshes, the spin–orbit part in its multicollinear form, which we trust less, differed from the projected form's by a median of 21%, and had the other sign for 6. In the projected form, second variation came within 10% of self-consistent runs for 56 of the 58 of those that had both."}, "notes": ["The anisotropy is for 0 K, and includes the dipolar energy. We haven't tested the orbital moments against measurements.", "An element's sites are numbered as they come in the structure.", "The remaining notes are on the crystal's structure and ground state.", "r²SCAN puts the magnetic metals Cr, Fe and Co too low in energy beside many of their compounds, so one that has been made can seem unstable, most of all where that element is among its competing phases.", "r²SCAN can give a metal moments that are too large, or that the real one lacks, and can choose the wrong order."], "caution": "The crystal's structure or ground state is in some doubt; see the notes after the results.", "structure": {"cell": {"a": 4.489, "c": 6.897}, "sites": [["Sc", "1a", 0, 0, 0], ["Sc", "1a", 0, 0, 0.4762], ["Co", "1b", "1/3", "2/3", 0.1785], ["Ag", "1c", "2/3", "1/3", 0.6627], ["Sn", "1b", "1/3", "2/3", 0.7797], ["Sn", "1c", "2/3", "1/3", 0.2489]], "relaxed_in": "r²SCAN", "starting_structure": "a calculated one, made by putting other elements into a structure from the Materials Project or the Crystallography Open Database and relaxing it with the learned potential PET-OMat"}, "values": {"anisotropy_constant_MJ_per_m3": 0.12, "anisotropy_energy_meV_per_magnetic_atom": 0.087, "easy_axis": "[−0.39 −0.79 1]", "hard_axis": "[241]", "direction_is_clear_of_the_k_point_error": true, "orbital_moments_μB": {"spins along [−0.39 −0.79 1]": {"Sc2": -0.003, "Co": 0.088}, "spins along a": {"Sc2": -0.001, "Co": 0.089}}}, "ground_state": {"method": "r²SCAN", "program": "dft", "energy_above_hull_meV_per_atom": 39, "magnetic_order": "antiferromagnetic"}, "notes_on_the_results": {"notes": ["In the calculated order, spins are opposed in 2/3 of the Co–Co pairs at 4.49 Å. The real crystal's pattern can be another.", "Spin–orbit coupling is added to the collinear state by second variation. In r²SCAN the spin moments within atomic spheres are Sc1 ±0.05, Co ±1.60 μB.", "The easiest direction is [−0.39 −0.79 1]. Spins along a cost 0.087 meV per magnetic atom more, and along [241], the hardest, 0.186. The barrier between the first two is K = 0.115 MJ/m³, to within about 0.010 from the k-points and how they are summed. The order has less symmetry than the crystal, and this is for the domain whose spins are reversed by the shortest step along [110] and kept by that along a.", "In meV per magnetic atom, the energy along a less that along [−0.39 −0.79 1] is made of +0.080 from spin–orbit coupling in second variation with smearing, +0.008 from removing the smearing and −0.001 from the dipolar fields between the atoms (without a sample's shape). Half the change in each element's spin–orbit energy is Sc +0.004, Co +0.033, Ag +0.022, Sn +0.019. That splits what two elements cause together equally between them, and would add up to the first part if second order were exact.", "Orbital moments are means over a site's atoms, projected on orthogonalised (Löwdin) atomic orbitals, in second variation, and positive where parallel to the atom's spin.", "The dipolar part is summed over the spin density of the run without spin–orbit coupling. It leaves out each atom's field on itself, taking an atom to be all the points that lie nearest to it. With touching spheres as the atoms, it would be +0.001 meV per magnetic atom, in place of −0.001.", "In its projected form, r²SCAN sees the spin density only along the direction that is being tested, so a tilt of the spins away from that direction has no exchange field.", "The finest k-mesh has 1,800 points. The directions' energies are summed on it by tetrahedra, which have no smearing but converge more slowly with the k-mesh. The density, the spin and orbital moments and the elements' shares have a Gaussian smearing of 0.1 eV. The PAW data and the cutoff, of 561 eV, are the defaults of the DFT code.", "The remaining notes are on the crystal's structure and ground state.", "In its magnetic order, a distortion shifts atoms by up to 0.02 Å, which is averaged out in the structure that is given."]}, "run_times": {"this_property": ["r²SCAN single point (12 atoms, 225 k-points, spin-polarised): 84 s on 8 vCPUs (Intel Xeon).", "NumPy and SciPy, dipolar sum over the spin density: 6 s on 8 vCPUs (Intel Xeon).", "r²SCAN single point with force-theorem magnetic anisotropy, continued from the converged state (12 atoms, 225 k-points, 1,800-point k-mesh for the non-self-consistent bands, spin-polarised): 18 min on 8 vCPUs (Intel Xeon).", "Together these used 2.6 vCPU-hours."]}}